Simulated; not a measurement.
{"formula": "RbAgRuBr6", "space_group": "C2", "property": "Bader charges", "method": {"name": "r²SCAN+rVV10, with Bader's analysis of the density", "program": "our DFT code", "known_error": "In our tests on over 100 crystals, our DFT code's and VASP's mean charges of an element differed by 0.01 e in the median, and by about 0.3 e at most, in perchlorates, where our DFT code's match a calculation with all the electrons."}, "notes": ["A Bader charge is not an oxidation state: in a salt it's usually smaller, and in an alloy it also counts how the atoms share the space.", "Our own script averages the atoms' charges, and gives any maximum of the density on a bond between two like atoms of a non-metal or metalloid to those atoms.", "The remaining notes are on the crystal's structure and ground state.", "Without a U, the gap in r²SCAN+rVV10 of a compound with moments on an open d shell can be several times too narrow.", "r²SCAN+rVV10 can choose the wrong magnetic order, or give one to a crystal that really has none."], "caution": "The crystal's structure or ground state is in some doubt; see the notes after the results.", "values": {"mean_charges_e": {"Rb": 0.86, "Ag": 0.56, "Ru": 1.1, "Br": -0.42}, "mean_basin_volumes_Å3": {"Rb": 29.3, "Ag": 20.3, "Ru": 14.1, "Br": 37.0}}, "structure": {"cell": {"a": 7.191, "b": 11.698, "c": 7.161, "beta": 91.46}, "sites": [["Rb", "2a", 0, 0, 0], ["Ag", "2b", 0, 0.6842, 0.5], ["Ru", "2b", 0, 0.3323, 0.5], ["Br", "4c", 0.1472, 0.485, 0.6905], ["Br", "4c", 0.1713, 0.1866, 0.6916], ["Br", "4c", 0.2385, 0.821, 0.7245]], "relaxed_in": "r²SCAN+rVV10", "starting_structure": "a calculated one from the Alexandria database"}, "ground_state": {"method": "r²SCAN+rVV10", "program": "our DFT code", "energy_above_hull_meV_per_atom": 81, "magnetic_order": "antiferromagnetic"}, "notes_on_the_results": {"notes": ["The basins leave out 5% of the cell, where the density is under 0.001 electrons per bohr³.", "The remaining notes are on the crystal's structure and ground state.", "The crystal's relaxation began in space group P312 with 9 atoms in the primitive cell, and didn't keep that symmetry.", "The ground state leaves out spin–orbit coupling, which is strong on Ru, and can change or remove the moments, and with them the order and any gap."]}, "run_times": {"this_property": ["Our DFT code, r²SCAN+rVV10 single point with Bader charges (18 atoms, 96 k-points, spin-polarised): 3.1 min on 16 vCPUs (Intel Xeon)."]}}